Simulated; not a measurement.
{"formula": "Pt2AuS4", "space_group": "P2/m", "property": "lattice thermal conductivity", "of": {"temperature_K": 600}, "method": {"name": "the phonons' Boltzmann equation with three-phonon, four-phonon and isotope scattering, and wave-like tunnelling between branches, on forces from r²SCAN", "program": "The DFT code, phono3py 4.13 and FourPhonon 1.3, with our own scripts for the force constants", "known_error": "In our tests near 300 K, some in PBEsol, crystals that were too anharmonic for this method or had imaginary modes came out at 0.3 to 4 times the measured value."}, "notes": ["The crystal is taken as perfectly ordered, and any mixing of its elements on one kind of site, as in a solid solution, would usually lower the conductivity, and greatly if their masses differ widely.", "Wavevectors q are in the reciprocal axes of the conventional cell.", "The values leave out spin–orbit coupling."], "caution": "Some of these results are doubtful; see the notes after them.", "structure": {"cell": {"a": 6.315, "b": 7.103, "c": 6.705, "beta": 116.1}, "sites": [["Pt", "1a", 0, 0, 0], ["Pt", "1g", 0.5, 0, 0.5], ["Pt", "2j", 0.5, 0.2466, 0], ["Au", "2n", 0.238, 0.5, 0.4244], ["S", "2m", 0.2328, 0, 0.7939], ["S", "2n", 0.2519, 0.5, 0.7857], ["S", "4o", 0.2946, 0.221, 0.2262]], "relaxed_in": "r²SCAN", "starting_structure": "a guess, made by putting other elements into another crystal's structure, and relaxing or resizing it with learned potentials"}, "values": {"conductivity_W_per_m_K": null}, "ground_state": {"method": "r²SCAN", "program": "dft", "energy_above_hull_meV_per_atom": 58, "magnetic_order": "none"}, "notes_on_the_results": {"notes": ["The conductivity isn't settled, since at 600 K the calculated widths of its phonons are on average 11.0% of their frequencies, and we trust this perturbation theory only up to 8%. Without four-phonon scattering, whose calculated rates are unsure once they are so high, the mean width would be 7.2%. The fitted force constants give no imaginary phonon.", "The solution itself came to 0.84 W/(m K), as a mean over directions. That and the figures below may be far off, and count as no values. In our tests, crystals that were too anharmonic mostly came out at 0.4 to 0.9 times their measured conductivities, but CuI at 4 times. The force constants were fitted to the forces in 100 randomly displaced supercells, with Born charges found by perturbation theory with r²SCAN.", "By direction, the solution came to 0.91 W/(m K) along a, 0.84 along b and 0.71 along c, and its principal values are 0.71, 0.84 and 0.97. The lowest lies 2° from c.", "The heat capacity is 2.09 MJ/(m³ K). In displacements as large as classical thermal motion's, the cubic forces are 20% of the harmonic ones. The strongest bonds set that figure, which says little of a loosely held atom. Over all the modes, most of which carry little heat, the phonons' widths are on average 11.0% of their frequencies, and would be 7.2% without four-phonon scattering. Four-phonon collisions make 20% of the scattering of those that carry the heat.", "Half of the heat is carried by phonons below 116 cm⁻¹, and nine tenths below 171, in a spectrum that reaches 387 and whose widest gap runs from 185 to 239. Half is carried by free paths of over 4.1 nm, in modes that hold 3.6% of the heat capacity. Half is carried by phonons that are faster than 1.4 km/s, and half by those that live longer than 3.0 ps. These medians follow whichever modes still carry the heat, so more scattering can raise them.", "By frequency, in steps of 50 cm⁻¹ from zero, the shares of the heat are 26, 12, 40, 15, 0 and 3%, with 4% above 300. By branch, counted from the lowest at each wavevector, the first 6 carry 8, 12, 4, 2, 1 and 2%, and the other 36 together 70%.", "These are the 8 modes with the largest shares of the heat on this mesh of 567 wavevectors, each with its number of equivalent wavevectors, its frequency, speed and lifetime, and their joint share: branch 2 at q = (1/9, 0, 0), ×2, 13 cm⁻¹, 2.1 km/s, 37 ps, 2.5%; branch 1 at q = (0, 0, 1/9), ×2, 10 cm⁻¹, 1.6 km/s, 52 ps, 2.0%; branch 2 at q = (0, 1/7, 0), ×2, 15 cm⁻¹, 2.2 km/s, 22 ps, 1.9%; branch 3 at q = (1/9, 0, 0), ×2, 24 cm⁻¹, 3.2 km/s, 10.0 ps, 1.6%; branch 3 at q = (0, 0, 1/9), ×2, 24 cm⁻¹, 3.7 km/s, 7.2 ps, 1.5%; branch 1 at q = (1/9, 0, −1/9), ×2, 13 cm⁻¹, 2.1 km/s, 20 ps, 1.3%; branch 2 at q = (1/9, 1/7, 0), ×4, 20 cm⁻¹, 2.0 km/s, 11 ps, 1.3%; branch 2 at q = (0, 1/7, 1/9), ×4, 19 cm⁻¹, 1.8 km/s, 9.6 ps, 0.9%. The modes nearest Γ also stand for the longer waves that the mesh misses, so their shares, and those of the lowest frequencies, depend on the mesh. The four-phonon rates are sampled at random, so the lifetime and share of a mode that is scattered mostly that way can be far off.", "It would be 26% higher without four-phonon scattering, the same with one isotope of each element, and the same by relaxation times. Tunnelling between modes gives 28% of it, or 0.23 W/(m K), which is left out of the shares of the heat above. Our own correction for the longest sound waves, which phono3py's mesh samples poorly, gives 5% of the conductivity. In grains of 100 nm, whose walls scatter every phonon, it is 0.79 W/(m K), or 94% as much. That includes 0.23 W/(m K) of tunnelling, which was calculated again with the walls' scattering added to the modes' widths. Of the heat in those grains, tunnelling aside, half is carried below 119 cm⁻¹ and nine tenths below 174, and the lowest three branches carry 20%. With tunnelling, the conductivity within such a grain is 0.86 W/(m K) along a, 0.80 along b and 0.66 along c. Tunnelling isn't calculated again for the mean values without four-phonon scattering and with one isotope of each element, but is held at 0.23 W/(m K).", "By the fitted force constants, the lowest optical mode at Γ is 37 cm⁻¹, moving the atoms mostly along b, with 99% of its kinetic energy on Au; and the lowest mode of the waves that double the cell, at q = (1/2, 0, 1/2), is 28 cm⁻¹, moving the atoms mostly along b, with 87% of its kinetic energy on Au. Under 40 cm⁻¹ the fit can be off by tens of cm⁻¹, and can hide a weak instability. A mode can be low because its atoms are heavy, so these shares needn't show which atom is held most loosely.", "At 600 K its phonons are strongly damped. Heat then also shifts their frequencies, which is left out, and can change the value by a third or more.", "A separate calculation of its harmonic spectrum, by frozen waves, found no imaginary mode at its own wavevectors.", "The remaining notes are on the crystal's structure and ground state.", "In r²SCAN, a gap as narrow as this crystal's is often half the real one, or less."]}, "run_times": {"this_property": ["Drawing of randomly displaced supercells: 2 s on 4 vCPUs (Intel Xeon).", "r²SCAN single point, 104 runs: from 18 s (42 atoms, 3×3×3 k-mesh) to 3.3 min (70 atoms, 48 k-points) on 16 vCPUs, summing to 1.7 h.", "r²SCAN DFPT permittivity and Born charges with their ground state (14 atoms, 144 k-points, 600-point k-mesh for the density and further k-points of its own for the field's response): 7.6 min on 16 vCPUs (Intel Xeon).", "phono3py and FourPhonon, phonon Boltzmann transport with three-phonon scattering and randomly sampled four-phonon processes, after a fit of force constants to given forces (14 atoms, 567 three-phonon q-points): 5.5 min on 16 vCPUs (Intel Xeon).", "Together these used 31 vCPU-hours."]}}